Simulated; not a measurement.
{"property": "hyperfine couplings of a paramagnetic defect, as ESR and ENDOR would see them", "host": "polar orthorhombic HfO₂", "formula": "HfO2", "defect": "a vacancy of Hf", "symbol": "v_Hf", "charge": -1, "spin_S": "1/2", "method": "Every coupling is calculated by DFT, and not measured, in the plane-wave PAW program VASP 6.6.1 (a patched build), with the tensors as in Szász, Hornos, Marsman and Gali (Phys. Rev. B 88, 075202). Each is under its method's name: the screened hybrid HSE06; DD-PBE0, an unscreened hybrid with a share of 1/ε∞ = 0.212 of exact exchange (with ε∞ from r²SCAN in our DFT code); the meta-GGA r²SCAN; or the GGA PBEsol. With less exact exchange a trapped carrier tends to spread further. The cell has 144 sites, on r²SCAN's lattice from our DFT code, with the Γ point alone, a cutoff of 400 eV and the PAW files Hf_sv and O. The starting structure and the spin came from an earlier search over sites, shapes and spins, in r²SCAN and HSE06 in our DFT code. HSE06 relaxed it at that spin, aiming at forces under 0.05 eV/Å. Each method was then made self-consistent at that one structure and spin, from HSE06's orbitals. The contact term includes VASP's perturbative term for the core's polarisation at O, which VASP finds with a GGA's potential in every method. It leaves out the frozen core's polarisation at Hf. No quadrupole coupling is given for Hf, as the field gradient there depends too much on the PAW file or on spin–orbit coupling. The calculation is scalar-relativistic, with no spin–orbit coupling, and so has no g shift and no orbital term. It has no vibrations either. Nuclear spins, moments and abundances are from EasySpin's table, after Stone (IAEA INDC(NDS)-0658 and 0650).", "lab_check": "For nuclei other than transition-metal guests' own, the method passed its check against 73 measured couplings of 45 centres: HSE06's median error in a coupling's size was 7%, with 65 within 30%. DD-PBE0's was 7%, r²SCAN's 10% and PBEsol's 19%. HSE06's median error in 16 measured quadrupole couplings' sizes was 8%, and 58 of 71 centres had the point group of their source's model. Signs weren't checked, and many of the measured values were read from abstracts or from others' tables. Another 8 measured centres have no finished calculation.", "known_error": "In tests in HSE06 on a few centres, the largest coupling of the atom with the most spin changed by up to 7% in a cell twice as large (5 centres, in SiC, AlN, Si₃N₄ and HfO₂), by up to 3% with a higher cutoff and finer grids (9 centres), and by under 1% when relaxed further (10). In the first two of those tests, weaker couplings changed by up to 11% and 6%. All of those were at the Γ point. For five more centres in smaller cells of InGaZnO₄, In₂O₃ and ZnO, three of them at a mean-value point, the higher cutoff and finer grids changed none by over 4%. In narrower gaps the spin reaches further, and the errors are larger: for Se⁺ in Si, in PBEsol, 512 sites on a mesh changed the nearest Si's coupling by about 20%, and a weaker one by over a factor of two. Each PAW file was tested on a few small radicals or free ions, against all-electron X2C in PySCF in the same functional, with the coupling's operator by our own code. Each isotope below has VASP's error in a for the worst test with s-like spin, and for the worst with pure p or d spin, whose a comes from polarisation alone, where there was such a test. Those errors are percentages of the all-electron HSE06 value, and a positive one lies on the side away from zero. With p or d spin, much of r²SCAN's and PBEsol's difference from HSE06 in a is this error in the core's treatment, so b and the atoms' spins compare the functionals more fairly. The field gradients weren't tested in that way. Quadrupole couplings of B, Zn, Ga, Ge and In may be somewhat off. Searching 61 defects again, with three times the random moves, found a lower state at 7 of their 183 stable charges (4%).", "definitions": "Couplings are for H = S·A·I, with the state's whole spin S, and include the sign of the isotope's magnetic moment. The isotropic part a is the contact term. The axial part b is half of the dipolar principal value of largest size, so an axial tensor has a + 2b along its axis and a − b across it. At g = 2, 28.0 MHz splits a line by 1 mT. Vzz is the electric field gradient's principal value of largest size, and η is |Vxx − Vyy|/|Vzz|. In the methods other than HSE06, b and Vzz are from the principal values whose axes lie nearest to HSE06's. An atom's spin is the net spin, in electrons, of all the space that is nearer to it than to any other atom, so a vacancy's is shared among its neighbours. The parts by angular momentum are those within its PAW sphere, which misses much of a diffuse orbital and can take in some of a neighbour's. Places are in Å from the defect's middle. They and the axes are in the Cartesian frame of the primitive cell below. A small v is a vacancy.", "notes": ["The search left doubts about this state, such as whether the rearranged host holds its carrier as much as the defect does, or whether it's the lowest.", "In the search for starts this host's cell held electrons even around isovalent Zr, so a weakly held electron may be partly the host's own."], "structure_in_HSE06": {"in_words": "One O lies between the sites, with 1 O at 1.32 Å and 1 Hf at 2.40 Å. A 3-fold site of O is empty, 1.07 Å from the O. A 7-fold site of Hf is empty, 1.60 Å from the O. The two empty sites are 2.03 Å apart. A host's atom between the sites, with an empty site beside it, has sometimes just swung aside, with its bonds whole.", "atoms_as_element_x_y_z_spin": ["O 0.40 0.39 -0.22 0.62", "O 1.68 0.05 -0.25 0.32", "O -1.32 2.69 -0.78 0.00", "O -1.30 -2.07 1.77 0.00", "Hf -0.03 1.67 -2.20 0.00", "Hf -2.54 1.68 0.58 0.00", "O 1.53 -2.49 1.82 0.00", "O 1.46 -2.54 -0.94 0.01", "O -1.47 -2.17 -0.94 0.00", "O 1.29 2.62 -0.82 0.02", "O 0.78 -0.06 2.73 0.00", "O -3.15 -0.03 -0.26 0.00", "O 0.81 -0.05 -2.85 0.00", "O -1.78 0.64 -2.75 0.00", "O -1.85 0.67 2.27 0.00"]}, "spin_on_all_atoms_by_element": {"HSE06": {"Hf": 0.01, "O": 0.99}, "DD-PBE0": {"Hf": 0.01, "O": 0.99}, "r²SCAN": {"Hf": 0.0, "O": 1.0}, "PBEsol": {"Hf": 0.01, "O": 0.99}}, "isotopes": {"¹⁷O": {"I": "5/2", "γ/2π_MHz/T": -5.774, "Q_barn": -0.0256, "natural_abundance_percent": 0.038, "tests_on_radicals": {"with s-like spin": {"all_electron_a_in_HSE06_MHz": -275, "VASP's_error_percent": {"HSE06": 3, "r²SCAN": 15, "PBEsol": 6}}, "with pure p spin": {"all_electron_a_in_HSE06_MHz": -58.8, "VASP's_error_percent": {"HSE06": 5, "r²SCAN": 69, "PBEsol": 19}}, "VASP's_error_in_b_in_HSE06_percent": 2}}, "¹⁷⁷Hf": {"I": "7/2", "γ/2π_MHz/T": 1.728, "Q_barn": 3.37, "natural_abundance_percent": 18.6, "tests_on_radicals": {"with pure d spin": "none", "with s-like spin": {"all_electron_a_in_HSE06_MHz": 511, "VASP's_error_percent": {"HSE06": 10, "r²SCAN": 10, "PBEsol": 12}}, "VASP's_error_in_b_in_HSE06_percent": -7}}}, "about_the_shells": "No symmetry was imposed on the runs. The approximate point group has those of the crystal's operations that keep the nearby atoms within 0.07 Å (0.2 Å in a flexible network, if its bonds match), and the main spins and their couplings within 15%, in HSE06 or on a mesh if one was run. Spins and tensors are averaged over it, since the supercell and its k-point often have less symmetry than the defect. Where they split like nuclei by more than that, the group found is too low. A shell is the nuclei of one element that lie about as far from the defect's middle and whose principal values match within about 5% of the largest, by symmetry or by chance. Its values are their mean, and its place, neighbours and axis are those of one of them. Only the defect's own atoms, those with the most spin and the most strongly coupled are given, and none that lies nearly as close to the defect's image in the next cell. The values are for one frozen structure, whose spin can be gathered on fewer atoms than ESR finds. A real centre that hops or tunnels between like distortions shows their average, and one on another of the host's sites may differ.", "approximate_point_group": "C1", "shells": [{"nucleus": "¹⁷O", "count": 1, "role": "the defect's own and the one with the most spin in HSE06", "place_Å": "0.40 0.39 -0.22", "neighbours": "1 O at 1.32 Å and 1 Hf at 2.40 Å", "spin_on_each_atom": {"HSE06": 0.617, "DD-PBE0": 0.608, "r²SCAN": 0.587, "PBEsol": 0.538}, "spin_in_its_sphere_in_HSE06": {"s": 0.011, "p": 0.514}, "isotropic_a_MHz": {"HSE06": -55.0, "DD-PBE0": -50.0, "r²SCAN": -83.6, "PBEsol": -25.8}, "core's_part_of_a_in_HSE06_MHz": 88.2, "axial_b_MHz": {"HSE06": -106, "DD-PBE0": -104, "r²SCAN": -101, "PBEsol": -89.9}, "principal_values_in_HSE06_MHz": [-266, 52.1, 49.4], "axis_of_b_in_HSE06": "0.28 0.95 -0.13", "quadrupole_coupling_eQVzz/h_MHz": {"HSE06": 17.0, "DD-PBE0": 16.8, "r²SCAN": 16.5, "PBEsol": 15.3}, "η_in_HSE06": 0.65}, {"nucleus": "¹⁷O", "count": 1, "place_Å": "1.68 0.05 -0.25", "from_the_nearest_atom_with_the_most_spin_Å": 1.32, "neighbours": "1 O at 1.32 Å and 2 Hf at 2.26 to 2.39 Å", "spin_on_each_atom": {"HSE06": 0.325, "DD-PBE0": 0.328, "r²SCAN": 0.326, "PBEsol": 0.328}, "spin_in_its_sphere_in_HSE06": {"s": 0.006, "p": 0.264}, "isotropic_a_MHz": {"HSE06": -38.3, "DD-PBE0": -35.7, "r²SCAN": -53.7, "PBEsol": -23.2}, "core's_part_of_a_in_HSE06_MHz": 46.9, "axial_b_MHz": {"HSE06": -58.7, "DD-PBE0": -58.9, "r²SCAN": -58.1, "PBEsol": -55.9}, "principal_values_in_HSE06_MHz": [-156, 22.7, 18.1], "axis_of_b_in_HSE06": "0.23 0.94 -0.24", "quadrupole_coupling_eQVzz/h_MHz": {"HSE06": -14.4, "DD-PBE0": -14.3, "r²SCAN": -14.4, "PBEsol": -13.4}, "η_in_HSE06": 0.7}, {"nucleus": "¹⁷⁷Hf", "count": 1, "place_Å": "2.93 1.76 0.53", "from_the_nearest_atom_with_the_most_spin_Å": 2.97, "neighbours": "7 O at 2.08 to 2.29 Å", "spin_on_each_atom": {"HSE06": 0.008, "DD-PBE0": 0.008, "r²SCAN": 0.008, "PBEsol": 0.01}, "spin_in_its_sphere_in_HSE06": {"s": 0.001, "p": 0.002, "d": 0.004}, "isotropic_a_MHz": {"HSE06": 26.3, "DD-PBE0": 26.6, "r²SCAN": 26.4, "PBEsol": 27.2}, "axial_b_MHz": {"HSE06": 3.82, "DD-PBE0": 3.92, "r²SCAN": 3.98, "PBEsol": 4.43}, "principal_values_in_HSE06_MHz": [33.9, 22.6, 22.3], "axis_of_b_in_HSE06": "0.53 0.68 0.51"}, {"nucleus": "¹⁷O", "count": 1, "place_Å": "1.29 2.62 -0.82", "from_the_nearest_atom_with_the_most_spin_Å": 2.48, "neighbours": "4 Hf at 2.14 to 2.29 Å", "spin_on_each_atom": {"HSE06": 0.021, "DD-PBE0": 0.022, "r²SCAN": 0.028, "PBEsol": 0.035}, "spin_in_its_sphere_in_HSE06": {"p": 0.018}, "isotropic_a_MHz": {"HSE06": 0.14, "DD-PBE0": 0.17, "r²SCAN": -2.15, "PBEsol": -0.06}, "core's_part_of_a_in_HSE06_MHz": 3.06, "axial_b_MHz": {"HSE06": -4.13, "DD-PBE0": -4.29, "r²SCAN": -5.27, "PBEsol": -5.81}, "principal_values_in_HSE06_MHz": [-8.12, 4.32, 4.22], "axis_of_b_in_HSE06": "0.70 0.61 -0.37", "quadrupole_coupling_eQVzz/h_MHz": {"HSE06": -1.25, "DD-PBE0": -1.24, "r²SCAN": -1.21, "PBEsol": -1.11}, "η_in_HSE06": 0.61}, {"nucleus": "¹⁷⁷Hf", "count": 1, "place_Å": "2.48 -1.16 -2.15", "from_the_nearest_atom_with_the_most_spin_Å": 3.23, "neighbours": "7 O at 2.06 to 2.39 Å", "spin_on_each_atom": {"HSE06": -0.003, "DD-PBE0": -0.003, "r²SCAN": -0.003, "PBEsol": -0.003}, "spin_in_its_sphere_in_HSE06": {"d": -0.002}, "isotropic_a_MHz": {"HSE06": -5.01, "DD-PBE0": -4.99, "r²SCAN": -6.11, "PBEsol": -5.89}, "axial_b_MHz": {"HSE06": -0.12, "DD-PBE0": -0.11, "r²SCAN": -0.15, "PBEsol": -0.11}, "principal_values_in_HSE06_MHz": [-5.25, -4.95, -4.83], "axis_of_b_in_HSE06": "-0.10 0.69 0.71"}, {"nucleus": "¹⁷⁷Hf", "count": 1, "place_Å": "-0.03 1.67 -2.20", "from_the_nearest_atom_with_the_most_spin_Å": 2.4, "neighbours": "7 O at 2.02 to 2.40 Å", "spin_on_each_atom": {"HSE06": 0.0, "DD-PBE0": 0.001, "r²SCAN": 0.0, "PBEsol": 0.001}, "spin_in_its_sphere_in_HSE06": {"d": -0.001}, "isotropic_a_MHz": {"HSE06": -3.82, "DD-PBE0": -3.75, "r²SCAN": -5.54, "PBEsol": -5.02}, "axial_b_MHz": {"HSE06": 1.19, "DD-PBE0": 1.24, "r²SCAN": 1.19, "PBEsol": 1.4}, "principal_values_in_HSE06_MHz": [-5.05, -4.99, -1.43], "axis_of_b_in_HSE06": "0.08 -0.70 0.71"}, {"nucleus": "¹⁷⁷Hf", "count": 1, "place_Å": "-0.11 -3.34 -2.00", "from_the_nearest_atom_with_the_most_spin_Å": 4.16, "neighbours": "7 O at 2.05 to 2.31 Å", "spin_on_each_atom": {"HSE06": 0.0, "DD-PBE0": 0.0, "r²SCAN": 0.0, "PBEsol": 0.0}, "isotropic_a_MHz": {"HSE06": 0.88, "DD-PBE0": 0.97, "r²SCAN": 1.3, "PBEsol": 1.64}, "axial_b_MHz": {"HSE06": 0.17, "DD-PBE0": 0.18, "r²SCAN": 0.26, "PBEsol": 0.39}, "principal_values_in_HSE06_MHz": [1.22, 0.74, 0.69], "axis_of_b_in_HSE06": "0.87 0.14 0.47"}, {"nucleus": "¹⁷⁷Hf", "count": 1, "place_Å": "2.53 4.02 -2.06", "from_the_nearest_atom_with_the_most_spin_Å": 4.59, "neighbours": "7 O at 1.98 to 2.27 Å", "spin_on_each_atom": {"HSE06": 0.0, "DD-PBE0": 0.0, "r²SCAN": 0.0, "PBEsol": 0.001}, "isotropic_a_MHz": {"HSE06": -0.14, "DD-PBE0": -0.18, "r²SCAN": -0.36, "PBEsol": -1.05}, "axial_b_MHz": {"HSE06": 0.61, "DD-PBE0": 0.66, "r²SCAN": 0.91, "PBEsol": 1.25}, "principal_values_in_HSE06_MHz": [1.09, -0.77, -0.74], "axis_of_b_in_HSE06": "0.59 0.70 -0.40"}], "agreement_between_methods": {"about": "Each is against HSE06. The overlap is 1 − Σ|s − s′|/Σ(|s| + |s′|) over all atoms, and is 1 where their spins are the same. The counts and the mean are over the shells above that have a principal value of 5 MHz or more in HSE06, and the mean is of the changes' sizes, in the principal value whose axis lies nearest to that of HSE06's largest. DD-PBE0 has nearly HSE06's share of exact exchange in this host, so their agreement is little test.", "DD-PBE0": {"overlap_of_the_atoms'_spins": 0.99, "shells_with_the_same_sign_of_a": "6 of 6", "same_strongest_shell": true, "mean_change_in_the_largest_principal_value_percent": 2}, "r²SCAN": {"overlap_of_the_atoms'_spins": 0.97, "shells_with_the_same_sign_of_a": "5 of 6", "same_strongest_shell": true, "mean_change_in_the_largest_principal_value_percent": 22}, "PBEsol": {"overlap_of_the_atoms'_spins": 0.92, "shells_with_the_same_sign_of_a": "5 of 6", "same_strongest_shell": true, "mean_change_in_the_largest_principal_value_percent": 22}}, "host_crystal": {"space_group": "Pca2_1", "primitive_cell_Å": ["0.0000 5.0301 0.0000", "0.0000 0.0000 5.0588", "5.2461 0.0000 0.0000"], "supercell_matrix": [[-2, 1, -1], [1, -2, -1], [-1, -2, 1]], "nearest_image_Å": 12.4}, "run_times": ["a rough start in PBEsol or PBEsol+U, an HSE06 relaxation, and the couplings in HSE06 and then in the three other methods, in VASP (143 atoms): 9,803 s on 16 vCPUs (AMD EPYC)."]}